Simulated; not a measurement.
{"formula": "In5Sn4Bi2", "space_group": "C2/m", "property": "Bader charges", "method": {"name": "r²SCAN, with Bader's analysis of the density", "program": "our DFT code", "known_error": "In our tests on over 100 crystals, our DFT code's and VASP's mean charges of an element differed by 0.01 e in the median, and by about 0.3 e at most, in perchlorates, where our DFT code's match a calculation with all the electrons."}, "notes": ["Sites are numbered by element in the order of the structure's list, and are given only where an element's atoms differ by 0.05 e or more.", "A Bader charge is not an oxidation state: in a salt it's usually smaller, and in an alloy it also counts how the atoms share the space.", "Our own script averages the atoms' charges, and gives any maximum of the density on a bond between two like atoms of a non-metal or metalloid to those atoms.", "Electrons between the atoms, as in an electride, count as an atom's unless the density has a maximum there.", "The values leave out spin–orbit coupling.", "The remaining notes are on the crystal's structure and ground state.", "r²SCAN puts grey tin, the reference for Sn, about 0.1 eV per atom too far below white tin, the metal (against the real difference in Mehl et al., arXiv:2010.07168). So a metal's formation energy can be about 0.1 eV too high for each Sn atom, as our fit to measured intermetallics also finds, with a wide scatter. That changes its energy above the hull only where elemental Sn is a competing phase."], "values": {"mean_charges_e": {"In": 0.09, "Sn": -0.02, "Bi": -0.18}, "charges_of_unlike_sites_e": {"Sn1": -0.07, "Sn2": 0.02}, "mean_basin_volumes_Å3": {"In": 26.4, "Sn": 28.2, "Bi": 33.9}}, "structure": {"cell": {"a": 24.264, "b": 3.247, "c": 9.279, "beta": 121.33}, "sites": [["In", "2a", 0, 0, 0], ["In", "4i", 0.2616, 0, 0.1658], ["In", "4i", 0.3651, 0, 0.8787], ["Sn", "4i", 0.1896, 0, 0.4821], ["Sn", "4i", 0.4497, 0, 0.6458], ["Bi", "4i", 0.4077, 0, 0.2662]], "relaxed_in": "r²SCAN", "starting_structure": "a calculated one from the Alexandria database"}, "ground_state": {"method": "r²SCAN", "program": "our DFT code", "energy_above_hull_meV_per_atom": 122, "magnetic_order": "none"}, "run_times": {"this_property": ["Our DFT code, r²SCAN single point with Bader charges (11 atoms, 320 k-points): 22 s on 16 vCPUs (Intel Xeon)."]}}